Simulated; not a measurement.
{"formula": "CH4Co2O7P2", "space_group": "C2/c", "property": "band gap", "method": {"name": "HSE06, without phonons or spin–orbit coupling", "program": "dft", "known_error": "In our tests on 44 magnetic insulators of 3d metals, HSE06 missed the measured gap, mostly an edge of absorption, by 0.7 eV on average, and was usually too wide."}, "notes": ["Whether the gap is direct is judged in the zone of the magnetic cell, which is twice as large as the crystal's primitive cell and folds its bands.", "Excitations within a partly filled d shell can absorb light far below this gap.", "The remaining notes are on the crystal's structure and ground state.", "r²SCAN+rVV10 can choose the wrong magnetic order, or give one to a crystal that really has none."], "values": {"band_gap_eV": 4.45, "gap_type": "direct", "least_direct_gap_eV": 4.45}, "structure": {"cell": {"a": 18.742, "b": 8.201, "c": 8.863, "beta": 106.86}, "sites": [["Co", "4c", 0.25, 0.25, 0], ["Co", "4e", 0, 0.5263, 0.25], ["Co", "8f", 0.1844, 0.3876, 0.4339], ["H", "8f", 0.0672, 0.3031, 0.5415], ["H", "8f", 0.0616, 0.0739, 0.1771], ["H", "8f", 0.0926, 0.0402, 0.0089], ["H", "8f", 0.1438, 0.2309, 0.6489], ["C", "8f", 0.1037, 0.1081, 0.1194], ["P", "8f", 0.0931, 0.3222, 0.0749], ["P", "8f", 0.1946, 0.0438, 0.243], ["O", "8f", 0.0199, 0.3439, 0.9429], ["O", "8f", 0.0883, 0.4085, 0.2278], ["O", "8f", 0.1177, 0.272, 0.5414], ["O", "8f", 0.1592, 0.3825, 0.0235], ["O", "8f", 0.1843, 0.1248, 0.8065], ["O", "8f", 0.2217, 0.1708, 0.3731], ["O", "8f", 0.2467, 0.0427, 0.1377]], "relaxed_in": "r²SCAN+rVV10", "starting_structure": "a measured one from the Crystallography Open Database"}, "ground_state": {"method": "r²SCAN+rVV10", "program": "dft", "energy_above_hull_meV_per_atom": 37, "band_gap_eV": 1.55, "magnetic_order": "antiferromagnetic"}, "run_times": {"this_property": ["HSE06 single point with band energies (128 atoms, 4 k-points, bands at 3 k-points, spin-polarised): 3.6 min on 32 vCPUs (AMD EPYC)."]}}